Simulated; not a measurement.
{"formula": "Fe2MnAl", "space_group": "I4mm", "property": "dilute substitutional solute", "of": {"solute": "Sn"}, "method": {"name": "r²SCAN supercell, relaxed in a fixed cell and corrected for its strain", "program": "dft", "known_error": "In pure non-magnetic metals, plain r²SCAN missed 22 measured heats of solution by 0.13 eV on average and up to 0.5, 32 changes of volume by 0.6 Å³ and up to 3.8, with transition metals' the worst, and 18 bindings with a vacancy by 0.07 eV and up to 0.2, and all three heats at saturation were 0.3 to 0.7 eV too high; no compound was checked; no magnet was checked in this functional."}, "notes": ["One atom of Sn took the place of one of Al or Fe or Mn in an antiferromagnetic supercell of 64 atoms that repeats every 10.2 Å, and the atoms were relaxed in the fixed cell. Each of three unlike sites was calculated.", "The remaining notes are on the crystal's structure and ground state.", "r²SCAN puts the magnetic metals Cr, Fe and Co too low in energy beside many of their compounds, so one that has been made can seem unstable, most of all where that element is among its competing phases.", "A non-collinear magnetic order, of which none was calculated, may be lower.", "r²SCAN can give a metal moments that are too large, or that the real one lacks, and can choose the wrong order."], "caution": "The crystal's structure or ground state is in some doubt; see the notes after the results.", "values": {"replaces": "Al", "heat_of_solution_from_its_element_eV": 0.48, "chemical_potential_of_the_replaced_atom_for_that_heat_from_its_element_eV": -0.63, "heat_of_solution_at_saturation_eV": 0.6, "change_of_volume_Å3_per_solute_atom": 8.9}, "structure": {"cell": {"a": 3.622, "c": 7.718}, "sites": [["Fe", "4b", 0, 0.5, 0], ["Mn", "2a", 0, 0, 0.2472], ["Al", "2a", 0, 0, 0.7485]], "relaxed_in": "r²SCAN", "starting_structure": "a calculated one from the Materials Project"}, "ground_state": {"method": "r²SCAN", "program": "dft", "energy_above_hull_meV_per_atom": 85, "magnetic_order": "antiferromagnetic"}, "notes_on_the_results": {"notes": ["Its heat of solution on Al is 0.48 eV, counted from grey Sn (space group Fd-3m). By these energies the host lies above a mixture of other phases, and so can't grow in equilibrium. The conditions that those would set stand in for its growth, and of them the one that favours the solute most is taken, with a chemical potential, counted from the element at 0 K, of −0.63 eV for Al, in equilibrium with solid Fe₃Al from our own calculations and solid Fe₅Al (structure by analogy). The heat would be 1.06 eV on Fe and 1.07 eV on Mn, in the growth that favours each. So those differences needn't be site preferences. The Sn prefers the site of Al to that of Fe by 0.59 eV where the host is grown poorest in Al, and the site of Al to that of Fe by 0.54 eV where it is poorest in Fe or Mn. At saturation the heat on Al is 0.60 eV, with chemical potentials, counted from the elements at 0 K, of −0.08 eV for Sn and −0.60 eV for Al, in equilibrium with solid Mn₃Al from our own calculations and solid Mn₃Sn (structure by analogy). That heat depends on how stable solid Mn₃Al and solid Mn₃Sn really are, for which only a predicted structure was used. The higher the heat at saturation, the less dissolves. The host lies 85 meV per atom above its competing phases of other formulas, and is taken as level with them for the chemical potentials, which is a convention: setting them by the host and some of those phases could move a heat by many times that much. r²SCAN puts grey tin about 0.1 eV too low beside the metal, which raises a heat that is counted from it.", "With the Sn on Al, relaxing moves the nearest atoms: 4 Mn by 0.07 Å outwards; 8 Fe by 0.05 Å outwards. The Sn stays on the site, and as nearest neighbours has 4 Mn at 2.63 Å and 8 Fe at 2.70 Å. By the cell's stress and the host's bulk modulus, each atom of Sn would swell the crystal by 8.9 Å³, or 70% of a mean atom's volume. For the fixed cell's strain, 0.02 eV has been taken off its energy there. For a large misfit, larger cells changed the heats by up to 0.2 eV in our three tests, and may change them by more. The Sn itself has next to no moment. The cell has a net moment of 0.19 μB.", "On Fe the Sn would change the volume by +13.0 Å³, and has 4 Fe at 2.64 Å, 4 Mn at 2.69 Å and 4 Al at 2.77 Å. On Mn it would change the volume by +11.6 Å³, and has 4 Al at 2.66 Å and 8 Fe at 2.68 Å.", "No site between the atoms was calculated. Each cell was relaxed again after the Sn had been pushed 0.3 Å off its place, so that no symmetry could hold it. That gained no more than 0.02 eV. A lower form may still have been missed. Zero-point motion and the entropy of vibrations are left out.", "The remaining notes are on the crystal's structure and ground state.", "The crystal's structure is within 0.1 Å of space group I4/mmm.", "The crystal's relaxation began in space group Fm-3m with 4 atoms in the primitive cell, and didn't keep that symmetry.", "Another structure of this formula, one from the Materials Project in space group F-43m, lies 71 meV per atom below the crystal."]}, "run_times": {"this_property": ["Choice of a supercell: 3 s on 16 vCPUs (AMD EPYC).", "r²SCAN single point (8 atoms, 1,600 k-points, spin-polarised): 12 s on 16 vCPUs (AMD EPYC).", "r²SCAN single point, 5 runs (spin-polarised): from 12 s (8 atoms, 1,600 k-points) to 5.3 min (64 atoms, 200 k-points) on 16 vCPUs (AMD EPYC), summing to 11 min.", "r²SCAN relaxation in a fixed cell, 9 runs (64 atoms, 3×3×3 k-mesh, spin-polarised): from 58 s (4 steps) to 3.7 min (5 steps) on 16 vCPUs (AMD EPYC), summing to 18 min.", "Together these used 7.9 vCPU-hours.", "Its runs, timed or not, include those on the perfect crystal, but not any shared ones behind its elements' energies and its competing phases."]}}